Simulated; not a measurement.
{"formula": "NaI", "space_group": "Fm-3m", "property": "the optical frequencies, with the atoms that move in each", "method": {"name": "lattice dynamics at Γ, starting from the crystal as relaxed in HSE06", "program": "our DFT code", "run_in": "HSE06", "as_run": ["Our DFT code calculated the vibrations at Γ by perturbation theory in HSE06, for the relaxed crystal."], "in_general": "The harmonic frequencies at the zone centre of the primitive cell are calculated in the ground state's own method and magnetic order, for a metal or an insulator. They leave out the longitudinal shift, anharmonicity and the rest of the zone, so they can't show that a crystal is stable. Against 15 or more crystals' measurements, r²SCAN's and HSE06's highest frequency was typically 2 or 3% off, more if soft. Our DFT code gives the force constants, or VASP the forces on displaced atoms, from which our own scripts take them. The scripts impose the crystal's symmetry and the acoustic sum rule, and find the modes."}, "notes": ["Our DFT code calculated the vibrations at Γ by perturbation theory in HSE06, for the relaxed crystal."], "structure": {"cell": {"a": 6.494}, "sites": [["Na", "4a", 0, 0, 0], ["I", "4b", 0.5, 0.5, 0.5]], "relaxed_in": "HSE06", "starting_structure": "a measured one from the Crystallography Open Database"}, "values": {"lowest_optical_vibration_at_Γ_in_cm⁻¹": 106, "highest_vibration_at_Γ_without_the_longitudinal_shift_in_cm⁻¹": 106}, "notes_on_the_results": {"notes": ["Optical vibrations at Γ in cm⁻¹: 106 (×3). Its kinetic energy is 85% Na and 15% I. In a polar crystal these are the transverse frequencies.", "Each element's frequency in cm⁻¹, if one of its atoms moved in every primitive cell, all in step, with the other atoms held, as a root mean square over sites and directions: Na 97 and I 41. The root mean square of all the frequencies at Γ, with the three acoustic ones as zero, is 75 cm⁻¹."]}, "run_times": {"this_calculation": ["Our DFT code, HSE06 DFPT Γ-point phonons with their ground state (2 atoms, 5×5×5 k-mesh): 12 s on 16 vCPUs (AMD EPYC)."]}}